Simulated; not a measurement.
{"material": "amorphous Bi₅₀Ta₅₀ oxide", "nominal_atomic_percent": {"Bi": 16.67, "O": 66.67, "Ta": 16.67}, "how_its_cells_were_made": "The learned potential PET-MAD-S 1.6 cooled 6 melts of about 102 atoms (starting temperature 4300 to 4500 K) at 96 to 99 K/ps, with its pressure corrected to DFT's, to 45% of their starting temperature, and then to 300 K in a few ps. VASP, in r²SCAN+rVV10 without spin, then relaxed each glass's atoms and volume at 0 K. Springs kept the hot anions from pairing. So fast a quench leaves more disorder than a real glass has, and the composition may really crystallise or unmix.", "cell": "Number 4 of 6. One cell's values scatter about the glass's.", "atoms_in_the_cell": {"Bi": 17, "O": 68, "Ta": 17}, "structure": {"method": "A learned potential's quench, last relaxed in r²SCAN+rVV10 by our DFT code.", "cubic_cell_side_angstrom": 11.755, "positions_angstrom": {"Bi": [[0.57, 3.87, 8.93], [4.94, 4.29, 11.6], [7.02, 1.59, 4.91], [7.68, 5.51, 4.61], [3.81, 7.76, 5.41], [9.22, 2.78, 7.26], [11.53, 0.23, 5.27], [1.66, 4.89, 1.83], [0.2, 0.93, 1.22], [9.1, 10.77, 7.26], [0.83, 8.49, 0.5], [9.31, 6.68, 7.57], [6.49, 7.68, 10.47], [3.38, 10.13, 2.0], [1.59, 9.74, 8.2], [5.79, 1.03, 1.25], [8.49, 2.28, 10.89]], "O": [[3.18, 1.92, 5.83], [0.31, 8.69, 10.19], [6.1, 3.5, 4.53], [2.0, 4.09, 7.41], [10.67, 4.4, 7.86], [3.79, 8.39, 7.4], [10.41, 0.4, 3.49], [10.48, 8.78, 0.46], [6.99, 1.6, 7.11], [9.64, 8.73, 8.28], [9.6, 9.63, 2.83], [0.47, 2.39, 5.1], [5.7, 8.41, 3.55], [2.18, 11.1, 6.63], [2.26, 0.15, 3.81], [10.16, 6.77, 9.93], [3.46, 10.14, 9.25], [7.65, 10.82, 4.17], [5.28, 3.31, 8.35], [4.08, 5.26, 1.99], [3.95, 8.03, 1.39], [7.24, 5.0, 6.72], [7.91, 3.73, 9.23], [4.05, 1.12, 9.75], [6.81, 1.04, 9.84], [1.28, 11.45, 9.56], [1.63, 10.49, 0.33], [3.78, 4.68, 5.33], [2.01, 6.57, 3.09], [10.13, 10.8, 10.06], [8.51, 7.49, 3.14], [10.66, 6.86, 5.42], [3.81, 9.86, 4.74], [1.71, 7.68, 5.62], [0.31, 6.06, 0.25], [6.03, 5.93, 0.55], [2.25, 1.39, 0.05], [9.93, 4.02, 11.14], [9.8, 0.52, 0.97], [9.96, 9.82, 5.56], [5.93, 9.59, 6.22], [7.45, 6.58, 8.83], [7.97, 10.34, 1.19], [6.6, 3.06, 0.07], [7.54, 1.14, 2.48], [4.83, 2.61, 2.35], [5.26, 10.96, 2.61], [11.45, 1.5, 10.94], [8.39, 8.58, 10.98], [5.71, 5.83, 3.64], [4.18, 11.0, 0.21], [4.89, 11.69, 7.53], [5.26, 0.29, 4.91], [9.03, 6.55, 0.85], [5.37, 5.48, 9.8], [0.73, 4.83, 5.13], [9.5, 1.46, 8.93], [9.53, 3.64, 4.52], [8.27, 7.48, 5.67], [11.49, 5.33, 2.98], [6.31, 9.4, 9.06], [11.61, 2.84, 2.25], [11.45, 8.12, 3.48], [2.57, 3.59, 3.51], [11.17, 11.09, 7.71], [9.66, 0.9, 6.12], [6.76, 8.11, 1.23], [0.28, 1.95, 8.18]], "Ta": [[3.28, 0.05, 5.29], [10.12, 8.95, 10.15], [10.28, 5.78, 11.5], [5.93, 10.14, 4.33], [9.71, 8.31, 4.44], [2.26, 3.58, 5.65], [5.38, 7.05, 2.04], [11.25, 3.63, 3.92], [0.62, 6.73, 4.41], [8.65, 8.52, 1.41], [2.88, 0.02, 10.78], [8.91, 11.51, 2.42], [4.96, 9.84, 7.94], [11.28, 0.61, 9.32], [5.61, 1.44, 8.55], [6.57, 4.76, 8.49], [4.52, 4.09, 3.52]]}}, "density": {"method": "The volume that VASP's r²SCAN+rVV10 gave after the learned potential's quench.", "known_error": "It was 4% from the measured density (root mean square) in 45 oxide glasses and dense films.", "g_per_cm3": 7.89}, "thermal_conductivity": {"method": "Calculated by the harmonic theory of Allen and Feldman, in r²SCAN+rVV10 without spin, by our plane-wave PAW DFT code. That relaxed the cell's atoms again at its volume, to 0.003 eV/Å, and found its force constants by perturbation theory, at 500 eV and Γ. They were interpolated to 4×4×4 wavevectors, with the long-ranged forces of the Born charges. A mode's diffusivity sums its couplings to the others by the heat flux, and we gave that sum's delta function a Gaussian's standard deviation of 0.9 meV, which is four spacings of the lower half of the modes. The modes have Bose–Einstein statistics, and the structure is frozen at every temperature. Anharmonicity, the long free paths of sound waves, any electrons' heat and a film's interfaces are left out.", "known_error": "It usually reads low, and it failed its check on films. For about 55 bulk oxide glasses at room temperature, it gave a median 0.8 of the measured value, and 0.65 to 1.1 for eight in ten. About a quarter of those were measured as diffusivities, which we multiplied by our own heat capacities. For 19 oxide and nitride films the median was 0.8 too, but that range was 0.5 to 1.6, and it predicted the changes between one laboratory's films no better than assuming none. In–Zn and In–Ga–Zn oxides read 0.45 to 0.75, and no oxide of Hf or Zr could be checked. Other temperatures are nearly unchecked, and the cold values can be much lower still, as Si₃N₄'s was at 100 K.", "at_300_k_w_per_m_k": 0.529, "along_x_y_and_z_at_300_k_w_per_m_k": [0.527, 0.51, 0.551], "by_temperature_w_per_m_k": {"100 K": 0.285, "150 K": 0.375, "200 K": 0.443, "250 K": 0.493, "300 K": 0.529, "400 K": 0.575, "500 K": 0.6, "600 K": 0.616}}, "dielectric_response": {"method": "Perturbation theory in r²SCAN+rVV10 by our DFT code, on a shifted 2×2×2 mesh, with the ions' part from the harmonic modes at Γ. One soft mode can dominate that part in a cell.", "known_error": "These weren't themselves checked against measurements. In 356 oxide cells both constants were a median 2% above those of a method in VASP, whose static constant erred by about 25% against measured oxides. That one was 1.6 to 1.8 times too high for five of nine films with much La or Zr, and only 0.4 to 0.6 of the four highest measured constants, those of Nb₂O₅, SrTa₂O₆, LaLuO₃ and a bismuth borate.", "electronic_dielectric_constant": 4.55, "static_dielectric_constant": 26.2, "mean_born_charges_e": {"Bi": 4.22, "O": -2.5, "Ta": 5.79}}, "run_times": ["r²SCAN+rVV10 relaxation, perturbation theory with a field and Allen–Feldman sums in our DFT code (102 atoms): 848 s on 16 vCPUs (AMD EPYC)."]}